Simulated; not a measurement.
{"formula": "Ag3CuIn4Te8", "space_group": "P-4", "property": "infrared spectrum", "method": {"name": "r²SCAN+rVV10, from the harmonic vibrations at Γ and the Born charges, with the response to a field in r²SCAN", "program": "dft", "known_error": "In our tests of r²SCAN on 200 measured infrared and Raman lines of 41 crystals, half of the frequencies were within 1.6% and nine in ten within 7%, soft ones worst, but no intensity was compared with a measurement."}, "notes": ["By symmetry, the optical modes are 8A, seen in Raman spectra alone; and 11B + 13E, seen in both Raman and infrared spectra.", "Only a few kinds of bond are examined in naming a mode's motion, so it may also stretch others.", "The lines are at their harmonic, transverse frequencies. Stability away from Γ wasn't calculated. Intensities are areas, averaged over directions and for a mole of the formula as it's written. A relative one has the largest as 100, and is null where symmetry forbids the line. Brackets give the direction of the field that is absorbed. Only the main shares of the kinetic energy are given.", "The remaining notes are on the crystal's structure and ground state.", "The ground state's two gaps alone don't show whether spin–orbit coupling has inverted the bands.", "r²SCAN+rVV10 puts Cu's and Ag's filled d levels too high, so such a compound's gap is typically 0.6 to 1.1 eV too narrow, and can close.", "With spin–orbit coupling a gap in r²SCAN+rVV10 is usually too narrow, unless the bands are inverted, so it needn't be nearer the real one than the gap without."], "caution": "Some of these results are doubtful; see the notes after them.", "values": {"infrared_active_lines": 24, "strongest_line_cm-1": 165, "its_intensity_km_per_mol": 702, "total_intensity_km_per_mol": 1692, "highest_polar_longitudinal_frequency_cm-1": 180, "lines": [{"frequency_cm-1": 25, "symmetry": "E (⊥ c)", "relative_intensity": 0, "raman_active": true, "kinetic_energy": "Ag 56%, Te 40%"}, {"frequency_cm-1": 32, "symmetry": "E (⊥ c)", "relative_intensity": 0, "raman_active": true, "kinetic_energy": "Te 43%, Ag 41%"}, {"frequency_cm-1": 36, "symmetry": "E (⊥ c)", "relative_intensity": 0, "raman_active": true, "kinetic_energy": "In 50%, Te 47%"}, {"frequency_cm-1": 38, "symmetry": "A", "relative_intensity": null, "raman_active": true, "kinetic_energy": "Ag 42%, Te 40%, In 18%"}, {"frequency_cm-1": 38, "symmetry": "B (∥ c)", "relative_intensity": 0, "raman_active": true, "kinetic_energy": "Te 40%, Ag 35%, In 23%"}, {"frequency_cm-1": 40, "symmetry": "E (⊥ c)", "relative_intensity": 0, "raman_active": true, "kinetic_energy": "Te 47%, In 24%, Ag 17%"}, {"frequency_cm-1": 48, "symmetry": "B (∥ c)", "relative_intensity": 0, "raman_active": true, "kinetic_energy": "Te 35%, Ag 34%, In 27%"}, {"frequency_cm-1": 54, "symmetry": "E (⊥ c)", "relative_intensity": 0, "raman_active": true, "kinetic_energy": "Te 44%, In 41%"}, {"frequency_cm-1": 58, "symmetry": "B (∥ c)", "relative_intensity": 0, "raman_active": true, "kinetic_energy": "Te 40%, In 31%, Cu 16%"}, {"frequency_cm-1": 78, "symmetry": "A", "relative_intensity": null, "raman_active": true, "kinetic_energy": "Te 50%, In 30%, Ag 20%"}, {"frequency_cm-1": 78, "symmetry": "B (∥ c)", "relative_intensity": 0, "raman_active": true, "kinetic_energy": "Te 56%, In 23%"}, {"frequency_cm-1": 107, "symmetry": "E (⊥ c)", "relative_intensity": 3, "raman_active": true, "kinetic_energy": "Ag 68%, In 16%", "motion": "stretches Ag–Te"}, {"frequency_cm-1": 120, "symmetry": "E (⊥ c)", "relative_intensity": 2, "raman_active": true, "kinetic_energy": "Ag 45%, Te 22%, Cu 21%", "motion": "stretches Ag–Te"}, {"frequency_cm-1": 123, "symmetry": "B (∥ c)", "relative_intensity": 2, "raman_active": true, "kinetic_energy": "Ag 46%, In 25%, Te 22%", "motion": "stretches Ag–Te"}, {"frequency_cm-1": 123, "symmetry": "A", "relative_intensity": null, "raman_active": true, "kinetic_energy": "Te 100%"}, {"frequency_cm-1": 125, "symmetry": "A", "relative_intensity": null, "raman_active": true, "kinetic_energy": "Te 100%"}, {"frequency_cm-1": 134, "symmetry": "A", "relative_intensity": null, "raman_active": true, "kinetic_energy": "Te 99%"}, {"frequency_cm-1": 134, "symmetry": "B (∥ c)", "relative_intensity": 0, "raman_active": true, "kinetic_energy": "Te 97%"}, {"frequency_cm-1": 136, "symmetry": "A", "relative_intensity": null, "raman_active": true, "kinetic_energy": "Te 100%"}, {"frequency_cm-1": 137, "symmetry": "E (⊥ c)", "relative_intensity": 14, "raman_active": true, "kinetic_energy": "Te 58%, Ag 38%", "motion": "stretches Ag–Te"}, {"frequency_cm-1": 138, "symmetry": "A", "relative_intensity": null, "raman_active": true, "kinetic_energy": "Te 64%, Ag 36%", "motion": "stretches Ag–Te"}, {"frequency_cm-1": 138, "symmetry": "B (∥ c)", "relative_intensity": 27, "raman_active": true, "kinetic_energy": "Te 57%, Ag 37%", "motion": "stretches Ag–Te"}, {"frequency_cm-1": 150, "symmetry": "E (⊥ c)", "relative_intensity": 16, "raman_active": true, "kinetic_energy": "Cu 45%, Te 41%", "motion": "stretches Cu–Te"}, {"frequency_cm-1": 153, "symmetry": "B (∥ c)", "relative_intensity": 9, "raman_active": true, "kinetic_energy": "Cu 54%, Te 40%", "motion": "stretches Cu–Te"}, {"frequency_cm-1": 163, "symmetry": "B (∥ c)", "relative_intensity": 20, "raman_active": true, "kinetic_energy": "Te 58%, In 41%"}, {"frequency_cm-1": 163, "symmetry": "E (⊥ c)", "relative_intensity": 3, "raman_active": true, "kinetic_energy": "Te 55%, In 45%"}, {"frequency_cm-1": 165, "symmetry": "E (⊥ c)", "relative_intensity": 100, "raman_active": true, "kinetic_energy": "In 52%, Te 46%"}, {"frequency_cm-1": 168, "symmetry": "E (⊥ c)", "relative_intensity": 6, "raman_active": true, "kinetic_energy": "In 49%, Te 49%"}, {"frequency_cm-1": 171, "symmetry": "B (∥ c)", "relative_intensity": 28, "raman_active": true, "kinetic_energy": "Te 53%, In 46%"}, {"frequency_cm-1": 172, "symmetry": "E (⊥ c)", "relative_intensity": 8, "raman_active": true, "kinetic_energy": "In 60%, Te 39%"}, {"frequency_cm-1": 173, "symmetry": "B (∥ c)", "relative_intensity": 0, "raman_active": true, "kinetic_energy": "In 50%, Te 47%"}, {"frequency_cm-1": 176, "symmetry": "A", "relative_intensity": null, "raman_active": true, "kinetic_energy": "In 52%, Te 48%"}]}, "structure": {"cell": {"a": 6.39, "c": 12.734}, "sites": [["Ag", "1a", 0, 0, 0], ["Ag", "2g", 0, 0.5, 0.2578], ["Cu", "1d", 0.5, 0.5, 0.5], ["In", "1b", 0, 0, 0.5], ["In", "1c", 0.5, 0.5, 0], ["In", "2g", 0, 0.5, 0.7464], ["Te", "4h", 0.2424, 0.2506, 0.1276], ["Te", "4h", 0.2641, 0.7336, 0.3834]], "relaxed_in": "r²SCAN+rVV10", "starting_structure": "a calculated one from the Materials Project"}, "ground_state": {"method": "r²SCAN+rVV10", "program": "dft", "energy_above_hull_meV_per_atom": 5, "magnetic_order": "none"}, "notes_on_the_results": {"notes": ["The Born charges, as means over directions and each element's atoms, are 1.14 for Ag, 0.95 for Cu, 2.78 for In and −1.94 for Te. A line's dipole needn't follow from the mean Born charges, since their principal values run from −2.84 to −1.45 for Te.", "Spin–orbit coupling may invert the bands, and these values, which leave it out, could then be far off."]}, "run_times": {"this_property": ["r²SCAN+rVV10 finite-difference Γ-point phonons with their ground state (16 atoms, 64 k-points): 5.4 min on 16 vCPUs (AMD EPYC).", "r²SCAN DFPT permittivity and Born charges with their ground state (16 atoms, 64 k-points, further k-points of its own for the field's response): 5.9 min on 16 vCPUs (AMD EPYC).", "Together these used 3.0 vCPU-hours."]}}